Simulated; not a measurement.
{"formula": "Ba3CaZn2", "space_group": "P4mm", "property": "surface energy and work function", "of": {"face": "(1 0 0)", "termination": "half a plane of Ba2Zn, with BaCaZn at 2.02 Å beneath it as cut"}, "method": {"name": "r²SCAN on a slab", "program": "dft", "known_error": "In our r²SCAN tests on four faces of Fe and Ni, work functions were 0.25 to 1.0 eV too low, and Fe's mean surface energy matched measurement; other magnets' are untested."}, "notes": ["The slab was started in the crystal's magnetic order, and no other was tried at the face.", "The surface stress is rough: in our test on one face of a metal, it went from 0.8 to 1.9 N/m with the mesh and the thickness.", "Layers, chains or molecules can stay where the learned potential left them, with forces under the limit, so the outer atoms' moves are unsure.", "The cut leaves half of one plane on each side, and a face that ends in a whole plane can have very different values.", "The slab is bare and stoichiometric. A learned potential (PET-OMat) chose its cut and starting positions, from which r²SCAN relaxed it, with its middle held. A reconstruction may have been missed, and no other thickness was tried."], "caution": "The crystal's structure or ground state is in some doubt; see the notes after the results.", "values": {"surface_energy_J_per_m2": 0.55, "work_function_eV": 2.78, "tensile_surface_stress_averaged_over_directions_N_per_m": 0.1, "outer_atoms_move_out_from_slab_middle_A": {"Zn": -0.55, "Ba": 0.0}}, "structure": {"cell": {"a": 4.046, "c": 14.718}, "sites": [["Ba", "1a", 0, 0, 0], ["Ba", "1a", 0, 0, 0.2636], ["Ba", "1b", 0.5, 0.5, 0.5285], ["Ca", "1b", 0.5, 0.5, 0.7743], ["Zn", "1a", 0, 0, 0.6709], ["Zn", "1b", 0.5, 0.5, 0.1316]], "relaxed_in": "r²SCAN", "starting_structure": "a calculated one from the Open Quantum Materials Database", "slab": {"atoms": 36, "thickness_A": 12.1, "surface_cell": {"a": 4.05, "b": 29.44, "gamma": 90.0}}}, "ground_state": {"method": "r²SCAN", "program": "dft", "energy_above_hull_meV_per_atom": 25, "magnetic_order": "ferromagnetic", "kind_of_order_is_decided_in_this_method": false}, "notes_on_the_results": {"notes": ["The cut breaks 10.1 Ba–Zn (3.46 to 3.55 Å), 5.0 Ba–Ba (4.05 Å), 3.4 Ba–Ca (4.38 Å), 3.4 Ca–Zn (3.24 Å) and 1.7 Ca–Ca (4.05 Å) bonds per nm², for the two new faces together.", "Another cut of this face gives 0.55 J/m², as the mean of its two sides.", "The remaining notes are on the crystal's structure and ground state.", "The magnetic order is undecided, since a rougher run with opposed spins, which are slight within the atomic spheres, ended near or below parallel spins and wasn't followed up. DFT often gives a metal weak moments that the real one lacks, so this one's may not be real."]}, "run_times": {"this_property": ["The learned potential PET-OMat, first guess at the structure, which DFT may not use (6 atoms): 12 s on 4 vCPUs (AMD EPYC).", "The learned potential PET-OMat, screening and relaxations of candidate slabs, 3 runs (at most 96 atoms): from 29 s (1 face) to 2.0 min (14 faces) on 16 vCPUs (Intel Xeon), summing to 3.4 min.", "r²SCAN relaxation in a fixed cell, 5 runs (spin-polarised, cell with vacuum): from 39 s (6 atoms, 81 k-points, 4 steps) to 16 min (36 atoms, 18 k-points, 4 steps) on 16 vCPUs (Intel Xeon), summing to 44 min.", "r²SCAN single point (6 atoms, 196 k-points, spin-polarised, cell with vacuum): 1.9 min on 4 vCPUs (Intel Xeon).", "r²SCAN single point, 8 runs (spin-polarised): from 83 s (6 atoms, 980 k-points) to 28 min (36 atoms, 28 k-points, cell with vacuum) on 16 vCPUs (Intel Xeon), summing to 65 min.", "Together these used 30 vCPU-hours.", "These runs were for 5 cuts of its faces together."]}}